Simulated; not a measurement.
{"material": "amorphous Hf₃₇La₃₇Al₂₆ oxide", "family": "amorphous high-κ oxides", "design": {"base": "Al", "second": "Hf", "second_percent": 37, "third": "La", "third_percent": 37, "fourth": null, "fourth_percent": 0, "nitrogen": 0}, "nominal_atomic_percent": {"Al": 9.68, "Hf": 13.78, "La": 13.78, "O": 62.76}, "method": "One cell of this glass, which learned potentials quenched from the melt and DFT then relaxed. One cell's values scatter about the glass's. Springs kept the hot anions from pairing. So fast a quench leaves more disorder than a real glass has, and the composition may really crystallise or unmix. VASP then calculated the cells in r²SCAN+rVV10 at one k-point, without spin. A cell counts as relaxed if no force is over 0.15 eV/Å. A learned potential proposes how the ions follow a strain or a field, and directions in which it slides are pinned. That can leave one cell's modulus a fifth too high. The moduli are Voigt's averages, an upper bound. Neighbours are counted within 1.32 times the cation's usual distance to its three nearest anions, and their means are over the cations. The mean bond length averages each kind of bond's median. The formation energy is from the elements' crystals and molecules, whose runs had their own cutoff and k-meshes, with no correction. The electrons' responses are plain r²SCAN's. The spectrum is of independent electrons on a finer mesh, with the empty bands raised by HSE06's shift. Tauc's line is fitted where α is 30,000 to 200,000 per cm, and no gap is given where it ends well below the cells' lowest transitions. The index is at 633 nm, from ε∞ in a finite field, with that spectrum's dispersion.", "check_against_measurements": {"summary": "Against measurements on dense films and bulk glasses of oxides and oxynitrides, this method's mean error, and its root-mean-square error in a change, were: density 1% low and 5% (45 cases); Young's modulus 18% low and 21% (29 cases); index 1% high and 3% (34 cases); dielectric constant κ 3% low and 37% (76 cases); Tauc gap 13% low and 23% (31 cases, and 1 with no value). Over amorphous materials of all sorts, they were 1% high and 2% for 50 bond lengths, and 1% high and 13% for 53 coordination numbers. No formation energy or thermal conductivity was compared.", "properties": {"density": {"bar": "met", "least_change_taken_as_resolved": "12%"}, "Young's modulus": {"bar": "missed, with an error in a change of 21% (23% among films), against a bar of 11% and 64% for predicting no change", "least_change_taken_as_resolved": "26%"}, "refractive index": {"bar": "missed, with an error in a change of 4.1% among films, against a bar of 3.5% and 19% for predicting no change", "least_change_taken_as_resolved": "7%"}, "dielectric constant κ": {"bar": "missed, with an error in a change of 37% (45% among films), against a bar of 15% and 90% for predicting no change", "least_change_taken_as_resolved": "57%"}, "Tauc gap": {"bar": "missed, with an error in a change of 23%, against a bar of 9% and 39% for predicting no change", "least_change_taken_as_resolved": "26%"}, "mean bond length": {"bar": "missed, with an error in a change of 2.7% among films, against a bar of 2% and 22% for predicting no change", "least_change_taken_as_resolved": "4%"}, "mean coordination number": {"bar": "missed, with an error in a change of 13% (15% among films), against a bar of 10% and 69% for predicting no change", "least_change_taken_as_resolved": "17%"}}}, "known_limit": "In the comparison with measurements, five of nine films with much La or Zr had a calculated κ of 1.6 to 1.8 times the measured one, though two of LaLuO₃ had a third too little. So a rise in κ that comes from adding either may not be real.", "atoms_in_the_cell": {"Al": 10, "Hf": 14, "La": 14, "O": 64}, "density_g_per_cm3": 6.734, "youngs_modulus_gpa": 107.42, "mean_coordination": 5.921, "mean_bond_length_angstrom": 2.225, "formation_energy_ev_per_atom": -3.627, "static_dielectric_constant": 16.084, "refractive_index": 1.971, "tauc_gap_ev": 5.592, "bulk_modulus_gpa": 97.564, "shear_modulus_gpa": 40.798, "electronic_dielectric_constant": 3.783, "hse06_gap_between_levels_at_gamma_ev": 5.144, "failures": [], "structure_from_the_learned_potential": {"cubic_cell_side_angstrom": 11.234, "positions_angstrom": {"Al": [[5.211, 7.858, 0.056], [1.163, 9.571, 2.725], [1.105, 5.219, 1.372], [7.3, 5.053, 3.325], [10.204, 10.567, 6.614], [6.151, 10.465, 7.37], [9.362, 9.597, 3.983], [1.714, 10.874, 0.509], [6.769, 9.666, 2.257], [1.673, 9.015, 5.82]], "Hf": [[0.782, 5.849, 8.981], [5.376, 1.901, 5.188], [7.345, 1.884, 7.996], [4.224, 9.854, 4.566], [8.767, 1.876, 4.612], [2.301, 7.518, 0.213], [4.512, 0.711, 9.893], [10.129, 4.358, 3.452], [6.486, 4.733, 6.487], [10.842, 2.881, 6.976], [10.516, 0.818, 9.515], [4.448, 4.073, 8.526], [6.17, 5.035, 0.084], [10.907, 8.726, 9.744]], "La": [[7.893, 7.013, 8.937], [6.216, 1.618, 1.848], [6.819, 7.893, 5.384], [7.348, 10.475, 10.425], [2.48, 0.737, 7.018], [10.3, 6.617, 5.946], [9.284, 3.584, 10.938], [4.077, 6.144, 3.084], [2.289, 2.324, 3.386], [10.071, 0.516, 1.659], [9.303, 7.302, 1.322], [2.233, 5.015, 5.926], [1.872, 3.063, 10.469], [4.102, 8.052, 8.235]], "O": [[5.873, 6.765, 10.067], [5.264, 10.2, 2.938], [4.178, 6.722, 0.872], [5.672, 0.99, 6.99], [0.032, 7.715, 0.22], [7.782, 10.936, 1.581], [4.534, 4.141, 10.51], [1.756, 3.601, 1.539], [5.366, 0.081, 0.299], [4.64, 7.86, 4.584], [4.659, 2.428, 3.308], [6.93, 1.179, 4.131], [9.392, 0.077, 3.882], [2.587, 4.966, 8.416], [0.675, 10.412, 6.182], [8.17, 5.718, 10.964], [2.944, 4.417, 3.976], [7.909, 8.798, 3.341], [4.662, 3.507, 6.348], [6.583, 3.952, 8.429], [3.191, 9.544, 6.551], [9.735, 3.596, 5.426], [1.597, 7.806, 9.393], [10.684, 9.112, 2.882], [0.276, 10.538, 10.725], [9.452, 9.166, 5.706], [1.295, 7.375, 6.26], [6.26, 5.516, 2.005], [10.4, 7.133, 8.488], [10.558, 5.064, 1.544], [7.701, 11.101, 8.033], [5.022, 5.874, 7.383], [1.874, 6.621, 2.074], [6.3, 1.556, 9.625], [10.364, 10.293, 8.387], [7.078, 3.329, 0.441], [2.162, 9.287, 4.112], [3.866, 8.614, 10.475], [2.718, 0.774, 10.927], [5.887, 9.994, 5.676], [3.676, 0.664, 5.008], [8.926, 0.836, 10.724], [0.271, 5.369, 4.403], [0.155, 4.865, 7.206], [0.706, 1.72, 8.372], [1.68, 5.593, 10.918], [8.984, 8.616, 10.411], [10.383, 2.372, 3.121], [1.164, 0.103, 2.176], [2.087, 9.283, 1.224], [6.552, 8.594, 0.868], [8.797, 6.011, 3.541], [6.487, 8.614, 7.785], [6.211, 5.476, 4.622], [1.34, 2.601, 5.882], [7.275, 2.837, 6.06], [11.175, 1.933, 11.111], [8.078, 3.49, 3.265], [3.574, 2.223, 8.738], [7.975, 6.133, 6.713], [11.041, 4.364, 9.768], [9.329, 2.416, 8.555], [9.782, 1.07, 6.307], [4.811, 10.441, 8.655]]}}, "structure_relaxed_by_dft": {"cubic_cell_side_angstrom": 11.226, "positions_angstrom": {"Al": [[5.196, 7.843, 0.051], [1.163, 9.552, 2.728], [1.084, 5.234, 1.39], [7.286, 5.056, 3.323], [10.198, 10.553, 6.619], [6.136, 10.458, 7.355], [9.351, 9.59, 3.964], [1.74, 10.874, 0.519], [6.761, 9.648, 2.235], [1.686, 9.005, 5.843]], "Hf": [[0.776, 5.85, 8.972], [5.363, 1.918, 5.174], [7.341, 1.889, 7.972], [4.219, 9.854, 4.545], [8.767, 1.877, 4.606], [2.291, 7.521, 0.216], [4.521, 0.722, 9.891], [10.099, 4.365, 3.447], [6.473, 4.731, 6.476], [10.845, 2.872, 6.965], [10.538, 0.82, 9.514], [4.446, 4.076, 8.52], [6.163, 5.019, 0.074], [10.889, 8.724, 9.735]], "La": [[7.873, 6.997, 8.917], [6.227, 1.601, 1.863], [6.819, 7.897, 5.374], [7.358, 10.483, 10.402], [2.507, 0.743, 7.015], [10.293, 6.593, 5.944], [9.288, 3.568, 10.936], [4.082, 6.126, 3.073], [2.254, 2.316, 3.409], [10.087, 0.515, 1.661], [9.255, 7.297, 1.301], [2.247, 5.017, 5.937], [1.889, 3.086, 10.479], [4.09, 8.025, 8.238]], "O": [[5.83, 6.746, 10.036], [5.259, 10.198, 2.914], [4.165, 6.696, 0.856], [5.651, 0.993, 6.976], [0.013, 7.723, 0.229], [7.802, 10.899, 1.569], [4.517, 4.103, 10.515], [1.733, 3.616, 1.568], [5.389, 0.074, 0.295], [4.64, 7.856, 4.551], [4.651, 2.419, 3.295], [6.922, 1.183, 4.14], [9.371, 0.077, 3.883], [2.597, 4.984, 8.439], [0.689, 10.396, 6.231], [8.149, 5.7, 10.93], [2.963, 4.403, 3.994], [7.894, 8.784, 3.333], [4.645, 3.504, 6.363], [6.575, 3.965, 8.432], [3.212, 9.537, 6.553], [9.732, 3.6, 5.426], [1.581, 7.809, 9.396], [10.667, 9.121, 2.855], [0.319, 10.528, 10.701], [9.462, 9.15, 5.688], [1.323, 7.359, 6.294], [6.281, 5.538, 1.987], [10.376, 7.122, 8.479], [10.528, 5.075, 1.54], [7.696, 11.103, 7.997], [5.009, 5.88, 7.364], [1.863, 6.636, 2.085], [6.314, 1.554, 9.614], [10.337, 10.29, 8.396], [7.072, 3.32, 0.466], [2.152, 9.28, 4.129], [3.853, 8.612, 10.471], [2.743, 0.788, 10.939], [5.879, 9.998, 5.657], [3.67, 0.66, 4.984], [8.938, 0.859, 10.724], [0.272, 5.356, 4.393], [0.165, 4.852, 7.204], [0.722, 1.715, 8.361], [1.647, 5.599, 10.924], [8.962, 8.611, 10.392], [10.345, 2.375, 3.106], [1.185, 0.102, 2.19], [2.095, 9.278, 1.232], [6.553, 8.561, 0.855], [8.782, 6.009, 3.57], [6.484, 8.616, 7.77], [6.187, 5.464, 4.616], [1.346, 2.592, 5.861], [7.267, 2.849, 6.055], [11.195, 1.92, 11.117], [8.054, 3.49, 3.266], [3.576, 2.225, 8.733], [7.967, 6.123, 6.696], [11.046, 4.335, 9.746], [9.326, 2.405, 8.535], [9.785, 1.065, 6.295], [4.814, 10.44, 8.66]]}}, "run_times": ["melt and quench on the learned potential PET-MAD-S 1.6 (with VASP's single points, to correct its pressure), 6 runs (102 atoms): 4,967 to 7,287 s each on 4 vCPUs (AMD EPYC, Intel Xeon).", "r²SCAN+rVV10 relaxation in VASP, 6 runs (102 atoms): 626 to 1,344 s each on 16 vCPUs (AMD EPYC, Intel Xeon).", "r²SCAN response to a field in VASP, 4 runs (102 atoms): 2,792 to 3,527 s each on 16 vCPUs (AMD EPYC).", "r²SCAN+rVV10 force constants in VASP, 4 runs (102 atoms): 794 to 2,473 s each on 16 vCPUs (AMD EPYC).", "r²SCAN+rVV10 elastic constants in VASP, 6 runs (102 atoms): 1,375 to 3,551 s each on 16 vCPUs (AMD EPYC, Intel Xeon).", "HSE06 levels in VASP, 4 runs (102 atoms): 320 to 505 s each on 16 vCPUs (AMD EPYC, Intel Xeon).", "r²SCAN optical spectrum in VASP, 4 runs (102 atoms): 1,114 to 1,956 s each on 16 vCPUs (AMD EPYC)."]}